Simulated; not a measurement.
{"formula": "AlNbO4", "space_group": "P2/c", "property": "surface energy and band edges", "of": {"face": "(0 1 0)", "termination": "2 O, with Al at 0.26 Å beneath it as cut"}, "method": {"name": "r²SCAN on a slab, with HSE06 for the band edges that are marked so", "program": "dft", "known_error": "In our tests on ten faces, ionisation energies were on average 0.4 eV off in HSE06 and 0.8 in r²SCAN, and up to 1.1 and 1.7 too low (MgO), and seven faces' affinities 0.3 and 0.4 eV off on average, and up to 0.9 and 1.2; the surface energy is untested."}, "notes": ["The band edges are the crystal's own, and leave out the face's states in the gap.", "The cut breaks 18.1 Al–O (1.96 Å) bonds per nm², for the two new faces together.", "The slab is bare and stoichiometric. A learned potential (PET-OMat) chose its cut and starting positions, from which r²SCAN relaxed it, with its middle held. A reconstruction may have been missed.", "The remaining notes are on the crystal's structure and ground state.", "In a wide-gap oxide of Ti, V, Nb, Ta, Mo or W, the gap in r²SCAN is typically 0 to 15% below the measured edge of absorption, by our tests."], "values": {"surface_energy_J_per_m2": 1.12, "ionisation_energy_eV": 7.53, "electron_affinity_eV": 3.83, "ionisation_energy_hse06_eV": 8.28, "electron_affinity_hse06_eV": 3.52, "gap_at_face_eV": 3.56, "filled_surface_states_above_valence_top_eV": 0.14, "tensile_surface_stress_averaged_over_directions_N_per_m": 2.3, "outer_atoms_move_out_from_slab_middle_A": {"O": 0.01}}, "structure": {"cell": {"a": 4.542, "b": 5.45, "c": 4.867, "beta": 91.88}, "sites": [["Al", "2e", 0, 0.1572, 0.25], ["Nb", "2f", 0.5, 0.6894, 0.25], ["O", "4g", 0.2227, 0.11, 0.9299], ["O", "4g", 0.2665, 0.3817, 0.4137]], "relaxed_in": "r²SCAN", "starting_structure": "a calculated one from the Alexandria database", "slab": {"atoms": 36, "thickness_A": 16.3, "surface_cell": {"a": 4.54, "b": 4.87, "gamma": 91.9}}}, "ground_state": {"method": "r²SCAN", "program": "dft", "energy_above_hull_meV_per_atom": 15, "magnetic_order": "none"}, "notes_on_the_results": {"notes": ["The remaining notes are on the crystal's structure and ground state.", "The crystal lies 15 meV per atom above another structure of this formula, one from the Materials Project in space group C2/m."]}, "run_times": {"this_property": ["The learned potential PET-OMat, first guess at the structure, which DFT may not use (12 atoms): 7 s on 4 vCPUs (AMD EPYC).", "The learned potential PET-OMat, screening and relaxations of candidate slabs, 3 runs (at most 128 atoms): from 83 s (1 face) to 8.0 min (13 faces) on 16 vCPUs (AMD EPYC), summing to 11 min.", "r²SCAN relaxation in a fixed cell, 6 runs (cell with vacuum): from 8 s (24 atoms, 16 k-points, 5 steps) to 29 s (60 atoms, 12 k-points, 7 steps) on 16 vCPUs (AMD EPYC), summing to 2.0 min.", "r²SCAN single point, 7 runs: from 7 s (12 atoms, 5×5×5 k-mesh) to 21 s (48 atoms, 4 k-points, cell with vacuum) on 4 vCPUs (AMD EPYC), summing to 80 s.", "r²SCAN single point, 5 runs (cell with vacuum): from 9 s (36 atoms, 25 k-points) to 16 s (72 atoms, 9 k-points) on 16 vCPUs (AMD EPYC), summing to 63 s.", "r²SCAN single point with band energies, 3 runs (cell with vacuum): from 21 s (36 atoms, 25 k-points, bands at 38 k-points) to 47 s (60 atoms, 15 k-points, bands at 29 k-points) on 16 vCPUs (AMD EPYC), summing to 97 s.", "r²SCAN single point with band energies, 2 runs (12 atoms, bands at 1 k-point): 5 s (60 k-points) and 6 s (48 k-points) on 4 vCPUs (AMD EPYC).", "HSE06 single point with band energies (12 atoms, 48 k-points, bands at 7 k-points): 11 s on 16 vCPUs (AMD EPYC).", "HSE06 single point, 3 runs (cell with vacuum): from 16 s (24 atoms, 9 k-points) to 20 s (48 atoms, 4 k-points) on 16 vCPUs (AMD EPYC), summing to 54 s.", "Together these used 4.5 vCPU-hours.", "These runs were for 3 cuts of its faces together."]}}